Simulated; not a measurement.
{"formula": "Mn2Al5", "space_group": "C2/m", "property": "Bader charges", "method": {"name": "r²SCAN, with Bader's analysis of the density", "program": "our DFT code", "known_error": "In our tests on over 100 crystals, our DFT code's and VASP's mean charges of an element differed by 0.01 e in the median, and by about 0.3 e at most, in perchlorates, where our DFT code's match a calculation with all the electrons."}, "notes": ["Sites are numbered by element in the order of the structure's list, and are given only where an element's atoms differ by 0.05 e or more.", "A Bader charge is not an oxidation state: in a salt it's usually smaller, and in an alloy it also counts how the atoms share the space.", "Our own script averages the atoms' charges, and gives any maximum of the density on a bond between two like atoms of a non-metal or metalloid to those atoms.", "Electrons between the atoms, as in an electride, count as an atom's unless the density has a maximum there.", "The remaining notes are on the crystal's structure and ground state.", "r²SCAN can give a metal moments that are too large, or that the real one lacks, and can choose the wrong order."], "caution": "The crystal's structure or ground state is in some doubt; see the notes after the results.", "values": {"mean_charges_e": {"Mn": -0.75, "Al": 0.3}, "charges_of_unlike_sites_e": {"Al1": 0.43, "Al2": 0.25, "Al3": 0.29}, "mean_basin_volumes_Å3": {"Mn": 17.1, "Al": 13.5}}, "structure": {"cell": {"a": 8.592, "b": 3.861, "c": 6.255, "beta": 101.15}, "sites": [["Mn", "4i", 0.2888, 0, 0.844], ["Al", "2a", 0, 0, 0], ["Al", "4i", 0.1448, 0, 0.428], ["Al", "4i", 0.4228, 0, 0.2661]], "relaxed_in": "r²SCAN", "starting_structure": "a calculated one from the Alexandria database"}, "ground_state": {"method": "r²SCAN", "program": "our DFT code", "energy_above_hull_meV_per_atom": 38, "magnetic_order": "antiferromagnetic"}, "notes_on_the_results": {"notes": ["The remaining notes are on the crystal's structure and ground state.", "The crystal's relaxation began in space group R-3m with 7 atoms in the primitive cell, and didn't keep that symmetry.", "Another structure of this formula, one built by analogy with a form of Co₂Al₅, in space group P6_3/mmc, lies 26 meV per atom below the crystal.", "Against the structure on which the magnetic orders were first compared, the lowest one's relaxation strains the crystal by up to 18.2% and shifts atoms by up to 0.06 Å."]}, "run_times": {"this_property": ["Our DFT code, r²SCAN single point with Bader charges (14 atoms, 440 k-points, spin-polarised): 29 s on 16 vCPUs (AMD EPYC)."]}}